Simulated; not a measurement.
{"formula": "KAlH4P4O14", "space_group": "P-1", "property": "band gap under pressure", "method": {"name": "r²SCAN+rVV10, from cells of slightly less and more volume with the shape and atoms relaxed, at 0 K", "program": "dft", "known_error": "In our tests of r²SCAN on nine mostly stiff crystals without moments, the gap's dE/d ln V was on average 1.0 eV from the measured one and its dE/dP 7 meV per GPa, though a soft crystal's error per GPa can be many times that."}, "notes": ["Its molecules, chains or layers are only weakly bound to one another, so the modulus, and any slope per GPa, is rough.", "The remaining notes are on the crystal's structure and ground state.", "The gap in r²SCAN+rVV10 is typically 20 to 30% too narrow, by our tests."], "values": {"gap_slope_with_pressure_meV_per_GPa": 81.2, "gap_slope_with_log_volume_eV": -3.17, "least_direct_gap_slope_with_log_volume_eV": -3.64, "hydrostatic_bulk_modulus_GPa": 39.0}, "structure": {"cell": {"a": 4.849, "b": 7.377, "c": 7.648, "alpha": 82.54, "beta": 84.25, "gamma": 74.63}, "sites": [["K", "1a", 0, 0, 0], ["Al", "1c", 0, 0.5, 0], ["H", "2i", 0.1224, 0.7878, 0.4156], ["H", "2i", 0.3093, 0.9965, 0.616], ["P", "2i", 0.3156, 0.2368, 0.3175], ["P", "2i", 0.4214, 0.6085, 0.2294], ["O", "2i", 0.1667, 0.2779, 0.1478], ["O", "2i", 0.1638, 0.1614, 0.4794], ["O", "2i", 0.2483, 0.629, 0.0709], ["O", "2i", 0.2644, 0.4111, 0.8129], ["O", "2i", 0.3054, 0.7807, 0.3364], ["O", "2i", 0.3696, 0.4319, 0.3606], ["O", "2i", 0.3817, 0.8982, 0.7174]], "relaxed_in": "r²SCAN+rVV10", "starting_structure": "a calculated one from the Materials Project"}, "ground_state": {"method": "r²SCAN+rVV10", "program": "dft", "energy_above_hull_meV_per_atom": 0, "band_gap_eV": 6.52, "magnetic_order": "none"}, "notes_on_the_results": {"notes": ["With 2% less and more volume (steps of 0.02 in ln V), and the shape and atoms relaxed, the pressure changes by +0.85 and −0.71 GPa, which is a bulk modulus of 39.0 GPa. Each 1% of volume changes a by 0.27%, b by 0.44% and c by 0.44%, and the angles too.", "The r²SCAN+rVV10 gap changes by +64 meV when squeezed and by −62 meV when stretched, so dE/d ln V is −3.17 eV and dE/dP is 81.2 meV per GPa.", "The least direct gap changes by +74 meV when squeezed and by −71 meV when stretched, so its dE/d ln V is −3.64 eV and its dE/dP is 93.3 meV per GPa."]}, "run_times": {"this_property": ["r²SCAN+rVV10 relaxation in a fixed cell, 11 runs (24 atoms, 168 k-points): from 21 s (1 step) to 56 s (8 steps) on 16 vCPUs (AMD EPYC), summing to 7.7 min.", "r²SCAN+rVV10 single point with band energies, 3 runs (24 atoms, 40 k-points, bands at 86 k-points): 14 to 17 s each on 16 vCPUs (AMD EPYC), summing to 46 s.", "Together these used 2.3 vCPU-hours."]}}